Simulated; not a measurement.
{"formula": "Y4ZnInAl2", "space_group": "R-3m", "property": "electric field gradients and quadrupole couplings", "method": {"name": "r²SCAN", "program": "dft", "known_error": "In our tests on 74 crystals, 83 quadrupole couplings of various elements lay typically 10% from the measured ones, and within 25% four times in five, though small ones can be far off."}, "notes": ["The gradients are for atoms at rest. Vzz is the tensor's principal value of largest size. A coupling is the size of eQVzz/h, for the isotope's tabulated quadrupole moment Q (Stone, IAEA, INDC(NDS)-0833, 2021). A site's number counts its element's sites in the structure's order.", "Spin–orbit coupling is left out, which can move the gradients at and beside In. In our tests it moved some heavy elements' by next to nothing, and Bi's in Bi₂Se₃ by over half."], "caution": "Some of these results are doubtful; see the notes after them.", "structure": {"cell": {"a": 5.143, "c": 25.197}, "sites": [["Y", "6c", 0, 0, 0.1211], ["Y", "6c", 0, 0, 0.3715], ["Zn", "3a", 0, 0, 0], ["In", "3b", 0, 0, 0.5], ["Al", "6c", 0, 0, 0.2496]], "relaxed_in": "r²SCAN", "starting_structure": "a calculated one from the Alexandria database"}, "values": {"sites": {"Y1": {"Vzz_1e21_V_per_m2": -0.78, "asymmetry": 0.0}, "Y2": {"Vzz_1e21_V_per_m2": 0.89, "asymmetry": 0.0}, "Zn": {"Vzz_1e21_V_per_m2": 0.5, "asymmetry": 0.0, "isotope": "67Zn", "quadrupole_coupling_size_MHz": 1.47, "highest_NQR_line_MHz": 0.44}, "In": {"Vzz_1e21_V_per_m2": -0.57, "asymmetry": 0.0, "isotope": "115In", "quadrupole_coupling_size_MHz": 10.7, "highest_NQR_line_MHz": 1.79}, "Al": {"Vzz_1e21_V_per_m2": 0.13, "asymmetry": 0.0, "Vzz_axis": "along c (towards a neighbouring Y)", "isotope": "27Al", "quadrupole_coupling_size_MHz": 0.467, "highest_NQR_line_MHz": 0.14}}}, "ground_state": {"method": "r²SCAN", "program": "dft", "energy_above_hull_meV_per_atom": 39, "magnetic_order": "none"}, "notes_on_the_results": {"notes": ["By Löwdin's projections, Al's p orbital along the axis of Vzz holds 0.83 electrons, and the two across it 0.84 each on average. These counts move charge from anions to cations, so they compare only between sites with like neighbours, and to about 0.03 electron. In our tests an imbalance of under 0.2 electron followed the gradient poorly.", "At Y1, Y2, Zn and In, a coarser mesh of k-points may change the gradient by up to a quarter, or by 0.04 × 10²¹ V/m² where it is small."]}, "run_times": {"this_property": ["r²SCAN single point with electric field gradients, 2 runs (8 atoms): 8 s (1,323 k-points) and 10 s (2,048 k-points) on 16 vCPUs (AMD EPYC).", "r²SCAN single point (8 atoms, 500 k-points): 16 s on 4 vCPUs (AMD EPYC).", "Together these used 5.9 vCPU-minutes."]}}